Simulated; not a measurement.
{"formula": "Zr2CuAg", "space_group": "Pmma", "property": "orbital make-up of the electronic states", "method": {"name": "r²SCAN, with Löwdin's projections of the states", "program": "our DFT code", "known_error": "In our tests on 61 crystals, our DFT code and VASP agreed within 0.05 eV on a centre and 1 point on a share nine times in ten, but another choice of orbitals often changes a share by 10 to 60% of itself, and typically moves a centre by 0.1 eV, or by 0.3 for an early metal's d and 0.7 for a metal's p."}, "notes": ["Our DFT code projects the states on free atoms' orbitals, made orthogonal by Löwdin's method, and our own script averages over energy, so counts and shares are approximate.", "A shell's centre is the mean energy of the middle 80% of its filled states, over all its element's atoms, and its marks are the means around their 10% and 90% points. Its count includes its share of the bonds, so a formally empty shell has one too.", "Energies are from the Fermi level, and states are counted down to −12 eV, or −17 for Zr 4d. A shell may have gaps between its marks, so its centre is a mean and needn't be a level. Weight in a distant band can pull a mark far out, and the centre too.", "Densities of states are of both spins, and are converged to about 5%, except beside narrow peaks and in dips. Those at the Fermi level are averaged over about 0.1 eV, so beside a steep edge they take in its tail.", "The rest of the states lies in shells that aren't named, such as most elements' outer s, or in no orbital, as between the atoms. Most metals' empty p shells aren't projected on, so their neighbours' counts and shares take in part of that weight."], "structure": {"cell": {"a": 4.824, "b": 4.806, "c": 6.473}, "sites": [["Zr", "2e", 0.25, 0, 0.1541], ["Zr", "2f", 0.25, 0.5, 0.851], ["Cu", "2e", 0.25, 0, 0.609], ["Ag", "2f", 0.25, 0.5, 0.396]], "relaxed_in": "r²SCAN", "starting_structure": "a calculated one from the Open Quantum Materials Database"}, "values": {"filled_shells": {"Zr 4d": {"electrons_per_atom": 3.1, "centre_eV": -1.65, "lower_mark_eV": -4.3, "upper_mark_eV": -0.4}, "Cu 3d": {"electrons_per_atom": 9.7, "centre_eV": -3.16, "lower_mark_eV": -3.8, "upper_mark_eV": -2.5}, "Ag 4d": {"electrons_per_atom": 9.7, "centre_eV": -5.65, "lower_mark_eV": -6.4, "upper_mark_eV": -4.3}}, "states_at_the_fermi_level_per_eV_per_atom": 0.58, "mean_states_per_eV_per_atom_in_ranges_from_the_fermi_level": {"−1.5 to 0 eV": 0.8, "−0.3 to 0 eV": 0.56, "0 to 0.3 eV": 0.54, "0 to 1.5 eV": 0.77}, "shares_at_the_fermi_level_percent": {"Zr 4d": 65, "Cu 3d": 2, "Ag 4d": 2, "the rest": 31}, "states_at_the_fermi_level_per_eV_per_atom_of_its_element": {"Zr 4d": 0.76, "Cu 3d": 0.058, "Ag 4d": 0.037}}, "ground_state": {"method": "r²SCAN", "program": "our DFT code", "energy_above_hull_meV_per_atom": 54, "magnetic_order": "none"}, "notes_on_the_results": {"notes": ["Within 1.5 eV of the Fermi level the density of states, per eV and atom and averaged over about 0.1 eV, is highest (1.55) at +1.20 eV. Within 1.5 eV of the Fermi level it is lowest (0.35) at +0.65 eV."]}, "run_times": {"this_property": ["Our DFT code, r²SCAN single point with density of states (8 atoms, 384 k-points, 1,960-point k-mesh for the density of states): 32 s on 16 vCPUs (Intel Xeon)."]}}